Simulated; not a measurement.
{"material": "amorphous Si₆₄N₃₆ at 2.630 g/cm³", "family": "covalent amorphous films", "design": {"base": "Si", "second": "N", "second_percent": 36, "third": null, "third_percent": 0, "fourth": null, "fourth_percent": 0, "packing": 98}, "nominal_atomic_percent": {"N": 36.0, "Si": 64.0}, "method": "One cell of this glass, which learned potentials quenched from the melt and DFT then relaxed. One cell's values scatter about the glass's. Springs hindered gas molecules from forming while it was hot, and where there is Si they also hinder any O from bonding to C or H. The density is an input. So fast a quench leaves far more dangling bonds than a real film has, and the composition may really crystallise or unmix. VASP then calculated the cells in r²SCAN+rVV10 at one k-point, without spin. A cell counts as relaxed if no force is over 0.15 eV/Å. A learned potential proposes how the ions follow a strain or a field, and directions in which it slides are pinned. That can leave one cell's modulus a fifth too high. The moduli are Voigt's averages, an upper bound. Neighbours are counted within 0.4 Å of the sum of their covalent radii but not across four-membered rings, and their means are over the atoms other than hydrogen. The mean bond length averages each kind of bond's median, and leaves out bonds to hydrogen. The formation energy is from the elements' crystals and molecules, whose runs had their own cutoff and k-meshes, with no correction. The electrons' responses are plain r²SCAN's. The spectrum is of independent electrons on a finer mesh, with the empty bands raised by HSE06's shift. The index is at 633 nm, from ε∞ in a finite field, with that spectrum's dispersion. A defect's absorption can pull a cell's index below √ε∞.", "check_against_measurements": {"summary": "Against measurements on deposited films, at their measured densities, this method's mean error, and its root-mean-square error in a change, were: Young's modulus 15% high and 31% (9 cases, and 4 with no value); index 31% high and 76% (10 cases, and 7 with no value); dielectric constant κ 4% low and 23% (13 cases, and 1 with no value). Over amorphous materials of all sorts, they were 1% high and 2% for 50 bond lengths, and 1% high and 13% for 53 coordination numbers. The index did no better than predicting no change. No formation energy or thermal conductivity was compared.", "properties": {"Young's modulus": {"bar": "missed, with an error in a change of 31%, against a bar of 22% and 143% for predicting no change", "least_change_taken_as_resolved": "37%"}, "dielectric constant κ": {"bar": "missed, with an error in a change of 23%, against a bar of 15% and 40% for predicting no change", "least_change_taken_as_resolved": "27%"}, "mean bond length": {"bar": "missed, with an error in a change of 2.7% among films, against a bar of 2% and 22% for predicting no change", "least_change_taken_as_resolved": "4%"}, "mean coordination number": {"bar": "missed, with an error in a change of 13% (15% among films), against a bar of 10% and 69% for predicting no change", "least_change_taken_as_resolved": "17%"}}, "failed": {"refractive index": "an error in a change of 76%, against a bar of 3.5% and 18% for predicting no change"}}, "atoms_in_the_cell": {"N": 36, "Si": 64}, "density_g_per_cm3": 2.63, "youngs_modulus_gpa": 161.505, "mean_coordination": 3.62, "mean_bond_length_angstrom": 1.998, "formation_energy_ev_per_atom": -0.503, "pressure_gpa": -1.369, "bulk_modulus_gpa": 96.636, "shear_modulus_gpa": 66.111, "hse06_gap_between_levels_at_gamma_ev": 0.916, "failures": ["It gave no response to a field. Its ε∞ was very uneven or far too large, as a level in the gap can make it, and is left out."], "structure_from_the_learned_potential": {"cubic_cell_side_angstrom": 11.327, "positions_angstrom": {"N": [[2.146, 0.143, 5.586], [7.352, 5.731, 0.91], [0.944, 4.945, 2.776], [11.234, 2.004, 1.216], [7.971, 8.025, 2.41], [0.957, 5.504, 11.228], [4.892, 6.432, 10.772], [5.095, 7.962, 2.05], [4.954, 6.56, 7.864], [9.588, 5.903, 2.648], [5.377, 8.882, 9.255], [7.047, 11.001, 9.361], [7.154, 8.946, 0.016], [2.756, 8.065, 0.578], [4.165, 9.694, 6.89], [3.538, 5.567, 1.732], [2.374, 3.228, 1.141], [3.077, 4.815, 9.411], [0.334, 7.359, 1.71], [2.736, 6.138, 5.732], [2.857, 10.008, 9.685], [5.021, 10.916, 0.014], [9.18, 9.045, 9.325], [4.894, 7.664, 5.05], [2.247, 0.636, 0.321], [7.342, 6.831, 9.609], [9.526, 7.166, 0.064], [6.469, 10.374, 2.345], [1.715, 8.791, 5.916], [0.984, 9.929, 1.996], [4.022, 9.911, 4.231], [2.904, 7.666, 9.008], [0.478, 8.281, 10.308], [2.567, 7.816, 3.369], [1.192, 2.86, 10.067], [0.186, 7.001, 4.493]], "Si": [[3.915, 0.102, 3.24], [3.773, 1.52, 8.651], [11.282, 2.194, 7.045], [6.116, 9.944, 10.378], [10.899, 9.338, 9.233], [1.692, 8.353, 1.954], [9.795, 3.681, 4.916], [8.463, 6.755, 5.761], [1.971, 4.563, 5.981], [1.372, 4.565, 9.775], [6.256, 1.171, 8.887], [1.234, 1.573, 8.882], [7.328, 3.944, 7.54], [10.553, 10.34, 2.177], [7.037, 4.425, 2.055], [9.477, 0.884, 7.865], [8.649, 6.72, 1.493], [8.455, 5.229, 3.818], [0.428, 0.217, 5.952], [1.944, 4.881, 1.372], [4.165, 3.459, 9.817], [4.446, 6.364, 6.126], [2.812, 1.529, 4.733], [6.627, 8.798, 1.668], [6.256, 7.578, 8.462], [6.534, 5.753, 10.717], [5.589, 0.399, 1.539], [4.731, 4.297, 2.242], [0.615, 1.732, 2.86], [8.711, 1.898, 3.804], [6.755, 1.28, 4.853], [2.948, 9.976, 5.69], [5.511, 9.211, 5.698], [8.367, 7.998, 10.405], [4.122, 6.996, 0.918], [6.983, 10.39, 4.036], [8.283, 10.208, 8.322], [5.14, 3.015, 4.277], [8.967, 9.117, 3.398], [2.202, 8.519, 10.322], [10.225, 8.044, 5.134], [5.61, 4.391, 6.009], [4.226, 8.255, 3.555], [7.75, 2.007, 1.588], [1.813, 7.393, 4.902], [0.751, 3.774, 4.061], [3.699, 2.917, 6.436], [7.45, 1.714, 7.039], [3.475, 0.056, 10.544], [10.774, 0.301, 9.801], [7.419, 8.587, 6.816], [3.907, 6.318, 9.264], [0.191, 9.308, 6.719], [0.238, 4.539, 7.647], [9.364, 4.935, 6.908], [9.955, 0.891, 0.711], [11.223, 6.274, 2.949], [11.277, 7.013, 0.064], [3.851, 9.119, 8.528], [4.08, 2.703, 0.765], [1.991, 0.024, 1.962], [1.346, 2.167, 0.292], [6.484, 3.585, 9.698], [10.46, 0.41, 4.023]]}}, "structure_relaxed_by_dft": {"cubic_cell_side_angstrom": 11.327, "positions_angstrom": {"N": [[2.201, 0.193, 5.517], [7.385, 5.744, 0.899], [0.94, 4.938, 2.771], [11.244, 2.046, 1.247], [7.98, 8.034, 2.411], [0.963, 5.508, 11.228], [4.895, 6.433, 10.771], [5.106, 7.949, 2.044], [4.943, 6.555, 7.869], [9.599, 5.922, 2.643], [5.364, 8.879, 9.25], [7.032, 10.98, 9.316], [7.149, 8.936, 0.004], [2.753, 8.091, 0.581], [4.159, 9.673, 6.869], [3.53, 5.602, 1.719], [2.41, 3.227, 1.143], [3.073, 4.802, 9.423], [0.343, 7.366, 1.702], [2.714, 6.115, 5.744], [2.852, 10.014, 9.693], [5.017, 10.901, 0.014], [9.173, 9.047, 9.316], [4.904, 7.623, 5.055], [2.206, 0.6, 0.387], [7.344, 6.824, 9.604], [9.534, 7.178, 0.056], [6.478, 10.369, 2.324], [1.707, 8.807, 5.886], [0.978, 9.944, 2.074], [4.025, 9.847, 4.218], [2.903, 7.66, 9.02], [0.47, 8.305, 10.315], [2.568, 7.792, 3.367], [1.207, 2.844, 10.09], [0.184, 7.001, 4.488]], "Si": [[3.99, 0.017, 3.21], [3.715, 1.466, 8.76], [11.259, 2.166, 7.042], [6.107, 9.935, 10.369], [10.893, 9.356, 9.226], [1.69, 8.364, 1.967], [9.801, 3.711, 4.875], [8.496, 6.776, 5.787], [1.936, 4.536, 6.003], [1.367, 4.557, 9.785], [6.192, 1.128, 8.836], [1.211, 1.565, 8.889], [7.313, 3.943, 7.512], [10.545, 10.349, 2.153], [7.043, 4.474, 2.064], [9.425, 0.872, 7.855], [8.667, 6.744, 1.491], [8.459, 5.305, 3.838], [0.478, 0.261, 5.874], [1.947, 4.873, 1.371], [4.157, 3.453, 9.848], [4.433, 6.338, 6.143], [3.331, 1.419, 4.929], [6.633, 8.797, 1.659], [6.242, 7.571, 8.472], [6.542, 5.741, 10.713], [5.594, 0.427, 1.524], [4.751, 4.367, 2.151], [0.57, 1.735, 2.892], [8.69, 1.922, 3.813], [6.675, 1.324, 4.782], [2.953, 9.97, 5.658], [5.515, 9.187, 5.68], [8.364, 7.996, 10.396], [4.122, 7.025, 0.904], [6.962, 10.387, 4.02], [8.267, 10.166, 8.283], [5.076, 3.119, 4.172], [8.977, 9.142, 3.377], [2.192, 8.524, 10.32], [10.236, 8.075, 5.108], [5.558, 4.356, 6.011], [4.234, 8.199, 3.554], [7.761, 1.99, 1.57], [1.811, 7.378, 4.899], [0.746, 3.778, 4.071], [3.712, 2.953, 6.608], [7.384, 1.725, 6.991], [3.444, 0.048, 10.61], [10.729, 0.332, 9.815], [7.387, 8.55, 6.826], [3.905, 6.306, 9.269], [0.193, 9.357, 6.702], [0.213, 4.493, 7.66], [9.35, 4.899, 6.87], [9.961, 0.941, 0.719], [11.233, 6.283, 2.941], [11.279, 7.02, 0.062], [3.842, 9.12, 8.524], [4.142, 2.704, 0.78], [1.998, 0.039, 2.055], [1.367, 2.158, 0.324], [6.451, 3.592, 9.663], [10.398, 0.388, 4.03]]}}, "run_times": ["melt and quenches on learned NEPs in LAMMPS, and an anneal on PET-MAD-S 1.6, 6 runs (100 atoms): 5,206 to 5,975 s each on 4 vCPUs (AMD EPYC).", "r²SCAN+rVV10 relaxation in VASP, 6 runs (100 atoms): 214 to 528 s each on 16 vCPUs (AMD EPYC, Intel Xeon).", "r²SCAN response to a field in VASP, 4 runs (100 atoms): 847 to 1,585 s each on 16 vCPUs (AMD EPYC, Intel Xeon).", "r²SCAN+rVV10 force constants in VASP, 4 runs (100 atoms): 647 to 889 s each on 16 vCPUs (AMD EPYC, Intel Xeon).", "r²SCAN+rVV10 elastic constants in VASP, 6 runs (100 atoms): 549 to 862 s each on 16 vCPUs (AMD EPYC, Intel Xeon).", "HSE06 levels in VASP, 4 runs (100 atoms): 98 to 390 s each on 16 vCPUs (AMD EPYC, Intel Xeon).", "r²SCAN optical spectrum in VASP, 4 runs (100 atoms): 233 to 512 s each on 16 vCPUs (AMD EPYC)."]}